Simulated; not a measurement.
{"material": "amorphous SiO₂/largely crystalline HfO₂ with an oxide layer of Ca", "family": "dipole layers between amorphous silica and largely crystalline hafnia", "design": {"dopant": "Ca", "codopant": null, "share": 50}, "added_cations_1e14_per_cm2": {"Ca": 7.26}, "method": "Learned potentials made this structure. NEP89 quenched the two films, and PET-MAD relaxed them, and then, with every mass set to 25 u, melted the middle of the stack at 5000 K, held it at 3200 K for 4.5 ps, cooled it to 1400 K in 9 ps and then to 100 K, and relaxed it. r²SCAN at 500 eV (PAW, Γ point, dipole correction) then relaxed it for up to 12 steps, towards 0.12 eV/Å. Atoms tagged 0 stayed where the potentials put them, and those tagged 2 moved as one body. The undoped stacks' and crystalline oxides' values were calculated beforehand in the DFT code, with the same PAW files. A threshold shift is the vacuum step of a blank, which is the same stack with a layer of HfO₂, less this stack's.", "check_against_measurements": "This method missed its check: for six elements, differences between mean shifts were 0.32 V off, where 0.25 was allowed and predicting no change gives 0.44. That supports a large change's direction, and not its size. The other quantities are unchecked. No measured shift was compared for Ca.", "limits": "There is no silicon channel, gate metal or fixed charge, and the layer was put at the interface by hand. The potentials have no explicit long-range electrostatics. PET-MAD's energies favour large dipoles more than r²SCAN's do, so it probably exaggerates differences between layers. The slab's free faces can set its gap. The melt's height is fixed by an assumed volume for each oxide, which the added thickness mostly repeats.", "note": "This is one small glass. Its step scatters from glass to glass by 0.6 to 1.2 V, depending on the layer, so only the mean of many is a prediction. A state's shares are as the DFT code divides it among the atoms, and another division would give other shares.", "zero_of_the_shifts": "The blank only adds HfO₂ to HfO₂, which should shift nothing, yet its vacuum step lies 0.26 ± 0.05 V from that of the stack with no layer, for an unknown cause. So the zero of these shifts is unsure by about that much, and those from the blank were mostly more negative than the measured ones.", "threshold_shift_of_all_cells_V": {"mean": -0.842, "standard_error": 0.079, "cells": 128, "mean_from_the_stack_with_no_layer": -0.578}, "r2SCAN": {"vacuum_step_hafnia_less_silica_eV": -1.81, "slab_gap_eV": 2.705, "highest_filled_state_shares": {"Si": 0.04, "O": 0.94, "Hf": 0.0, "Ca": 0.02}, "lowest_empty_state_shares": {"Si": 0.0, "O": 0.42, "Hf": 0.56, "Ca": 0.02}, "threshold_shift_V": -0.272, "largest_force_left_eV_per_angstrom": 0.089, "dopants": {"Ca": {"effective_coordination_number": 5.27, "oxygen_bond_angstrom": 2.353, "share_of_its_oxygens_on_Si": 0.55, "share_of_its_oxygens_on_Hf": 0.6}}, "Si_O_Si_bridges": 39, "oxygens_on_one_Si": 18, "O_O_bonds": 0}, "structure_from_the_learned_potentials": {"cell_angstrom": [10.5, 10.5, 29.0], "elements": "Si Si Si O O Si O Si O O O O O Si O Si O Si O O O Si O O Si O O O O O Si Si Si O Si Si O Si O O O O Si O Si O O O O O Si Si O O O Si Si O O O Si O O Si O O O O O O O O Hf O O O Hf O O O O O O O O O O O Hf Hf O O O O Hf O Hf Hf Hf Hf Hf O O O O Hf O Hf O Hf Hf O O O O Hf O O Hf O Hf Hf Hf O O Hf Hf O Hf Hf O O O O Hf O O O O O O O O O O Ca O Ca Ca O O Ca O Ca O Ca O O Ca Ca", "tags": "1000001001111010101000100000111111001100000110100011111111101111011010001222122122122221111112211121212112121222112111222112211122122121112212211111111111111111", "positions_angstrom": [[4.924, 4.737, 11.672], [4.351, 6.326, 9.067], [2.448, 8.462, 8.219], [2.838, 4.144, 6.378], [7.627, 9.33, 5.521], [5.653, 1.527, 7.968], [5.158, 0.81, 9.332], [7.677, 0.293, 6.215], [6.146, 0.677, 6.649], [2.139, 3.075, 12.641], [0.453, 7.629, 15.381], [4.25, 6.018, 10.748], [6.634, 7.508, 12.97], [7.079, 5.138, 6.321], [6.811, 0.13, 12.136], [1.261, 4.443, 6.628], [2.115, 3.808, 10.267], [0.442, 7.311, 6.569], [2.896, 1.22, 10.558], [1.574, 8.473, 6.835], [0.241, 3.421, 5.827], [9.214, 2.897, 6.144], [2.312, 7.954, 13.471], [8.537, 1.519, 5.484], [8.112, 7.9, 6.151], [5.745, 7.101, 8.909], [7.882, 7.853, 7.772], [10.353, 6.924, 8.02], [10.093, 3.518, 10.472], [0.699, 1.939, 14.428], [0.1, 7.45, 9.613], [9.61, 2.164, 11.252], [1.376, 8.637, 14.53], [0.365, 5.952, 10.353], [7.291, 6.694, 8.761], [4.309, 4.074, 7.057], [4.311, 9.406, 11.002], [6.037, 0.508, 13.467], [3.362, 9.729, 8.566], [4.557, 2.524, 7.369], [8.149, 4.062, 5.759], [8.451, 0.153, 7.633], [8.473, 1.536, 8.501], [9.665, 8.392, 10.452], [3.85, 10.476, 9.96], [7.405, 5.312, 7.913], [1.512, 8.261, 9.511], [3.285, 7.091, 8.133], [7.002, 2.208, 8.571], [9.685, 7.836, 5.716], [7.239, 7.26, 14.428], [1.503, 3.426, 14.124], [7.888, 6.611, 10.208], [6.48, 4.517, 11.438], [8.551, 2.731, 12.306], [0.94, 0.697, 13.314], [3.48, 0.079, 14.54], [8.874, 1.292, 10.053], [0.223, 1.195, 11.936], [4.376, 4.826, 8.492], [2.841, 2.728, 11.189], [4.488, 4.781, 13.236], [4.868, 9.909, 13.961], [0.741, 4.471, 9.818], [0.984, 4.418, 8.248], [4.363, 3.277, 11.098], [2.445, 9.664, 15.439], [9.368, 2.627, 7.741], [5.273, 1.946, 13.234], [7.318, 6.586, 5.586], [1.026, 5.926, 5.991], [5.529, 4.662, 6.131], [6.326, 9.905, 19.366], [3.834, 6.384, 21.693], [6.321, 1.138, 23.452], [3.834, 9.884, 21.695], [7.499, 0.101, 16.452], [6.364, 6.384, 21.495], [1.117, 6.38, 21.516], [2.552, 5.087, 19.433], [6.32, 4.635, 23.45], [3.522, 1.13, 23.513], [4.965, 0.933, 19.858], [8.761, 8.132, 23.516], [1.076, 4.631, 23.472], [6.321, 8.14, 23.445], [9.091, 2.877, 21.701], [7.516, 8.298, 19.285], [9.996, 9.818, 18.863], [4.721, 3.255, 14.695], [4.865, 8.33, 19.894], [10.349, 4.708, 19.9], [6.66, 3.815, 14.896], [6.363, 9.891, 21.491], [2.373, 6.381, 23.096], [0.339, 9.824, 13.904], [4.241, 6.416, 19.305], [9.006, 2.589, 18.138], [10.208, 1.129, 21.996], [6.947, 4.739, 16.638], [7.614, 9.882, 23.08], [2.631, 7.527, 18.854], [1.118, 9.882, 21.515], [0.53, 2.823, 18.014], [5.828, 6.342, 18.088], [2.373, 2.88, 23.096], [8.574, 6.311, 14.299], [10.206, 4.629, 21.998], [8.869, 3.991, 16.462], [7.614, 6.382, 23.083], [2.373, 9.881, 23.096], [9.09, 9.88, 21.699], [10.361, 8.061, 19.828], [0.31, 4.506, 14.331], [6.366, 2.88, 21.493], [1.694, 3.324, 19.49], [3.917, 1.336, 15.458], [5.008, 4.534, 19.881], [7.614, 2.878, 23.082], [3.521, 8.131, 23.512], [4.952, 4.634, 21.976], [10.067, 5.877, 15.77], [5.359, 2.797, 18.848], [1.118, 2.875, 21.514], [3.836, 2.882, 21.697], [0.962, 6.408, 19.187], [7.107, 7.776, 17.238], [0.649, 5.807, 17.404], [4.951, 8.135, 21.974], [4.954, 1.134, 21.976], [3.243, 2.434, 18.662], [1.077, 8.133, 23.473], [8.76, 4.628, 23.514], [9.028, 1.386, 16.582], [10.207, 8.132, 21.998], [8.461, 6.328, 17.254], [9.616, 1.12, 19.689], [1.216, 10.3, 18.207], [1.078, 1.133, 23.473], [8.764, 1.128, 23.514], [8.784, 9.344, 17.358], [9.091, 6.381, 21.704], [3.52, 4.633, 23.511], [7.066, 1.157, 18.304], [2.556, 0.514, 13.244], [8.437, 5.343, 11.933], [5.245, 3.497, 16.961], [1.952, 1.502, 16.759], [4.244, 7.85, 12.527], [7.479, 8.647, 15.331], [2.699, 3.62, 15.167], [8.704, 2.675, 14.6], [7.357, 3.815, 18.588], [7.671, 8.735, 11.22], [7.074, 0.868, 14.684], [7.855, 5.951, 19.656], [5.93, 9.511, 17.411], [6.323, 6.51, 15.608], [6.477, 2.22, 11.136], [2.884, 9.678, 19.517]]}, "structure_after_r2SCAN": {"cell_angstrom": [10.5, 10.5, 29.0], "elements": "Si Si Si O O Si O Si O O O O O Si O Si O Si O O O Si O O Si O O O O O Si Si Si O Si Si O Si O O O O Si O Si O O O O O Si Si O O O Si Si O O O Si O O Si O O O O O O O O Hf O O O Hf O O O O O O O O O O O Hf Hf O O O O Hf O Hf Hf Hf Hf Hf O O O O Hf O Hf O Hf Hf O O O O Hf O O Hf O Hf Hf Hf O O Hf Hf O Hf Hf O O O O Hf O O O O O O O O O O Ca O Ca Ca O O Ca O Ca O Ca O O Ca Ca", "tags": "1000001001111010101000100000111111001100000110100011111111101111011010001222122122122221111112211121212112121222112111222112211122122121112212211111111111111111", "positions_angstrom": [[4.988, 4.701, 11.605], [4.351, 6.326, 9.067], [2.448, 8.462, 8.219], [2.838, 4.144, 6.378], [7.627, 9.33, 5.521], [5.653, 1.527, 7.968], [5.184, 0.785, 9.316], [7.677, 0.293, 6.215], [6.146, 0.677, 6.649], [2.262, 2.98, 12.582], [0.5, 7.543, 15.23], [4.282, 5.996, 10.737], [6.687, 7.438, 12.81], [7.079, 5.138, 6.321], [6.884, 0.1, 11.988], [1.261, 4.443, 6.628], [2.175, 3.889, 10.285], [0.442, 7.311, 6.569], [2.899, 1.235, 10.454], [1.574, 8.473, 6.835], [0.241, 3.421, 5.827], [9.214, 2.897, 6.144], [2.354, 7.825, 13.313], [8.537, 1.519, 5.484], [8.112, 7.9, 6.151], [5.745, 7.101, 8.909], [7.882, 7.853, 7.772], [10.353, 6.924, 8.02], [10.166, 3.478, 10.444], [0.804, 1.835, 14.329], [0.103, 7.449, 9.604], [9.664, 2.124, 11.2], [1.438, 8.53, 14.37], [0.336, 5.948, 10.353], [7.291, 6.694, 8.761], [4.309, 4.074, 7.057], [4.324, 9.414, 10.99], [6.098, 0.423, 13.318], [3.362, 9.729, 8.566], [4.557, 2.524, 7.369], [8.149, 4.062, 5.759], [8.451, 0.153, 7.633], [8.473, 1.536, 8.501], [9.7, 8.438, 10.416], [3.87, 10.471, 9.938], [7.405, 5.312, 7.913], [1.534, 8.227, 9.514], [3.285, 7.091, 8.133], [7.002, 2.208, 8.571], [9.685, 7.836, 5.716], [7.331, 7.154, 14.235], [1.593, 3.328, 14.034], [7.945, 6.597, 10.174], [6.54, 4.496, 11.356], [8.599, 2.692, 12.236], [1.027, 0.609, 13.198], [3.563, -0.042, 14.392], [8.898, 1.264, 10.029], [0.28, 1.147, 11.856], [4.376, 4.826, 8.492], [2.912, 2.728, 11.099], [4.549, 4.693, 13.166], [4.958, 9.801, 13.823], [0.78, 4.486, 9.815], [0.984, 4.418, 8.248], [4.437, 3.254, 10.989], [2.531, 9.529, 15.278], [9.368, 2.627, 7.741], [5.31, 1.846, 13.11], [7.318, 6.586, 5.586], [1.026, 5.926, 5.991], [5.529, 4.662, 6.131], [6.458, 9.766, 19.139], [3.928, 6.215, 21.448], [6.415, 0.968, 23.207], [3.928, 9.714, 21.449], [7.65, -0.044, 16.251], [6.458, 6.215, 21.25], [1.21, 6.211, 21.271], [2.648, 4.923, 19.208], [6.414, 4.466, 23.204], [3.616, 0.961, 23.268], [5.062, 0.757, 19.618], [8.855, 7.962, 23.27], [1.17, 4.461, 23.227], [6.415, 7.971, 23.2], [9.185, 2.708, 21.455], [7.61, 8.141, 19.078], [10.125, 9.664, 18.669], [4.779, 3.15, 14.582], [4.98, 8.16, 19.649], [10.431, 4.547, 19.651], [6.744, 3.67, 14.745], [6.457, 9.722, 21.246], [2.467, 6.212, 22.85], [0.412, 9.735, 13.767], [4.344, 6.251, 19.055], [9.112, 2.461, 17.938], [10.302, 0.96, 21.75], [7.037, 4.612, 16.457], [7.708, 9.713, 22.835], [2.738, 7.379, 18.624], [1.212, 9.713, 21.269], [0.633, 2.67, 17.785], [5.955, 6.178, 17.871], [2.467, 2.71, 22.85], [8.658, 6.199, 14.094], [10.3, 4.459, 21.753], [8.97, 3.872, 16.293], [7.708, 6.212, 22.837], [2.467, 9.712, 22.851], [9.184, 9.71, 21.453], [10.447, 7.88, 19.59], [0.39, 4.396, 14.175], [6.46, 2.711, 21.247], [1.79, 3.161, 19.255], [3.992, 1.207, 15.323], [5.097, 4.374, 19.645], [7.708, 2.709, 22.836], [3.615, 7.962, 23.266], [5.046, 4.464, 21.731], [10.156, 5.773, 15.583], [5.468, 2.642, 18.638], [1.212, 2.706, 21.268], [3.93, 2.713, 21.451], [1.085, 6.254, 18.95], [7.215, 7.644, 17.028], [0.787, 5.653, 17.17], [5.045, 7.966, 21.729], [5.047, 0.964, 21.73], [3.329, 2.251, 18.462], [1.171, 7.963, 23.227], [8.854, 4.459, 23.268], [9.161, 1.25, 16.386], [10.301, 7.962, 21.752], [8.576, 6.197, 17.059], [9.767, 0.976, 19.493], [1.323, 10.143, 17.987], [1.171, 0.964, 23.227], [8.857, 0.958, 23.269], [8.909, 9.188, 17.181], [9.185, 6.212, 21.458], [3.614, 4.464, 23.265], [7.204, 1.02, 18.108], [2.636, 0.407, 13.109], [8.535, 5.278, 11.829], [5.309, 3.385, 16.791], [2.019, 1.356, 16.558], [4.308, 7.781, 12.431], [7.619, 8.527, 15.138], [2.763, 3.511, 15.104], [8.796, 2.563, 14.465], [7.447, 3.668, 18.392], [7.697, 8.709, 11.104], [7.146, 0.758, 14.528], [7.987, 5.807, 19.42], [6.057, 9.38, 17.198], [6.431, 6.397, 15.415], [6.539, 2.208, 11.062], [3.061, 9.554, 19.213]]}, "run_times": ["melt and quench of 2 cells with the learned potential PET-MAD, 64 runs (160 atoms): 2,224 to 5,007 s each on 4 vCPUs (AMD EPYC, Intel Xeon).", "r²SCAN relaxation, 128 runs (160 atoms): 94 to 841 s each on 16 vCPUs (AMD EPYC, Intel Xeon).", "HSE06 single point, 4 runs (160 atoms): 440 to 697 s each on 16 vCPUs (AMD EPYC, Intel Xeon)."]}